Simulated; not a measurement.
{"material": "LaGa₂ on AlN(0001)", "family": "contacts to nitride semiconductors", "design": {"semiconductor": "AlN", "face": "(0001)", "contact": "LaGa2"}, "name": "LaGa₂ on AlN(0001)", "semiconductor": "AlN", "semiconductor_face": "(0001)", "contact": "LaGa2", "contact_structure": "relaxed from COD 8101139", "contact_space_group": "P6/mmm", "spin": "none, so any magnetic order is left out", "terminating_element": null, "segregated_element": null, "method": "Periodic cells of alternating semiconductor and contact, each with two interfaces and its own orientation of the contact, which takes the strain. The learned potential PET-MAD chose each cell's endings and arrangement. Our DFT code then relaxed all but the semiconductor's middle in r²SCAN (PAW, 480 eV). A barrier joins r²SCAN's Fermi level to the bulk's HSE06 band edges through the electrostatic potential in that middle, with spin–orbit coupling in the valence edge. It is the named face's, and the interface energy is the mean of that face's and the opposite one's. The interface energy is against the bulk semiconductor and the strained contact, whose strain energy is the learned potential's, at the chemical potentials given, which are in the middle of any range that is left free, and against the pure element for any added atoms. That with no reservoir has each cell at the potentials that favour it least, of those that the two crystals allow. A relaxation has settled once its forces are under 0.12 eV/Å and the next step promises under 0.03 eV, or once they are under 0.35 eV/Å and two steps have gained under 0.03 eV.", "check_against_measurements": {"summary": "This method failed its comparison with measurements on such contacts. Against published electron barriers of 13 contacts on GaN and AlN, it was 1.16 eV off (root mean square), though studies of n-type and p-type layers differ by more than that among themselves. Within one study, the difference between two contacts was 1.00 eV off, which is worse than the 0.42 eV of predicting none. AlGaN₂, BN, most compounds and interface energies are unchecked. That comparison came before the search was made to favour stoichiometric faces, and a rerun of most of its cases was still worse than predicting none. The calculated gaps of GaN and AlN are 3.15 and 5.61 eV, against a measured 3.43 (Liu et al., MRS Proceedings) and 6.02 (Physical Review B 82, 075208, 2010). So these values are this method's, and aren't known to be a real contact's.", "properties": {}}, "notes": ["on this polar face the barrier is rough, as the potential's slope in the semiconductor's middle is followed in a straight line to the face", "every interface is clean and at 0 K; the search lets the outer 3 to 4 Å of each crystal mix, which for a reactive metal can take up most or all of the contact, as that may be only 11 Å thick", "the search is short and can miss the lowest arrangement, and the barriers have no image lowering or band bending", "the k-mesh is shifted to leave out the zone's centre, so states at a band's very edge aren't sampled; a negative barrier means that the Fermi level lies in the band, and its size is rough", "VASP supplied the band edges' small steps from the k-mesh to the true extrema, and the spin–orbit shift", "in choosing the cells, any more or less N than a stoichiometric face has was priced at whichever end of the semiconductor's range of chemical potentials favours it least", "the search could add or remove outer atoms, so the element that meets the contact needn't be the one that usually ends this face"], "electron_barrier_eV": 2.49, "hole_barrier_eV": 3.12, "hse06_band_gap_eV": 5.61, "interface_energy_J_per_m2": 1.71, "interface_energy_with_no_reservoir_J_per_m2": 1.85, "values_are": "means over the cells", "cells_without_a_result": 0, "barrier_standard_error_eV": 0.19, "barrier_standard_error_is": "from the 0.27 eV by which such a contact's cells usually scatter", "chemical_potentials_against_the_elements_eV": {"Al": -1.63, "N": -1.63, "La": -1.23, "Ga": -0.62}, "cells": [{"contact_face": "(0001)", "contact_strains_percent": [-4.4, -4.4], "area_angstrom2": 58.5, "formula": "Al63Ga24La12N63", "electron_barrier_eV": 2.48, "hole_barrier_eV": 3.12, "interface_energy_J_per_m2": 1.57, "rough_electron_barrier_at_the_opposite_face_eV": 2.75, "k_mesh": [4, 4, 1], "largest_force_eV_per_angstrom": 0.067, "relaxation_settled": true, "thickest_mixed_layer_angstrom": 0.0, "contact_atoms": 36, "contact_atoms_over_3.6_angstrom_from_the_semiconductors": 24, "structure_from_the_learned_potential": {"lattice_angstrom": [[-1.553, 8.069, 0.0], [-6.212, -5.38, 0.0], [1.521, -1.82, 36.721]], "species": ["Ga", "Ga", "Ga", "Ga", "Ga", "Ga", "Ga", "Ga", "La", "La", "La", "La", "N", "N", "N", "N", "N", "N", "N", "Al", "Al", "Al", "Al", "Al", "Al", "Al", "N", "N", "N", "N", "N", "N", "N", "Al", "Al", "Al", "Al", "Al", "Al", "Al", "N", "N", "N", "N", "N", "N", "N", "Al", "Al", "Al", "Al", "Al", "Al", "Al", "N", "N", "N", "N", "N", "N", "N", "Al", "Al", "Al", "Al", "Al", "Al", "Al", "N", "N", "N", "N", "N", "N", "N", "Al", "Al", "Al", "Al", "Al", "Al", "Al", "N", "N", "N", "N", "N", "N", "N", "Al", "Al", "Al", "Al", "Al", "Al", "Al", "N", "N", "N", "N", "N", "N", "N", "Al", "Al", "Al", "Al", "Al", "Al", "Al", "N", "N", "N", "N", "N", "N", "N", "Al", "Al", "Al", "Al", "Al", "Al", "Al", "N", "N", "N", "N", "N", "N", "N", "Al", "Al", "Al", "Al", "Al", "Al", "Al", "Ga", "Ga", "Ga", "Ga", "Ga", "Ga", "Ga", "Ga", "La", "La", "La", "La", "Ga", "Ga", "Ga", "Ga", "Ga", "Ga", "Ga", "Ga", "La", "La", "La", "La"], "cartesian_positions_angstrom": [[-4.632, -1.844, -14.83], [-5.411, 2.212, -14.836], [-2.327, 4.888, -14.832], [-1.533, 0.856, -14.801], [-6.196, -0.042, -14.62], [-5.42, -4.098, -14.461], [-3.067, 2.653, -14.461], [-2.325, -1.37, -14.46], [-3.985, 0.522, -12.394], [-4.638, 4.442, -12.38], [-6.803, -2.234, -12.381], [-1.571, 6.969, -12.376], [-6.213, -0.001, -10.437], [-4.654, -2.728, -10.352], [-3.141, 5.388, -10.35], [-4.632, 2.714, -10.346], [-1.561, 8.029, -10.252], [-1.516, 2.697, -10.245], [-3.136, 0.023, -10.242], [-1.573, 4.524, -9.691], [-6.16, 1.786, -9.688], [-4.69, -0.94, -9.688], [-1.605, -0.901, -9.651], [-3.083, 1.837, -9.649], [-6.183, -3.636, -9.645], [-4.661, 4.485, -9.574], [-1.555, 4.5, -7.794], [-6.195, 1.784, -7.793], [-4.675, -0.91, -7.792], [-1.564, -0.904, -7.764], [-3.106, 1.805, -7.763], [-6.201, -3.595, -7.761], [-4.659, 4.483, -7.727], [-3.118, 0.001, -7.184], [-1.546, 2.698, -7.183], [-7.762, 2.676, -7.182], [-6.213, -0.002, -7.175], [-3.098, 5.385, -7.151], [-4.657, 2.679, -7.15], [-4.669, -2.687, -7.148], [-4.66, -2.688, -5.267], [-6.212, -0.001, -5.283], [-3.11, -0.002, -5.285], [-4.662, 2.687, -5.268], [0.002, -0.005, -5.283], [-1.551, 2.692, -5.284], [-3.103, 5.377, -5.269], [-6.214, -3.589, -4.679], [-1.551, 4.481, -4.673], [-4.659, -0.894, -4.673], [-6.214, 1.791, -4.673], [-1.555, -0.896, -4.679], [-3.104, 1.792, -4.679], [-4.659, 4.482, -4.672], [-6.212, -3.586, -2.781], [-1.553, 4.483, -2.781], [-4.659, -0.897, -2.781], [-6.212, 1.793, -2.781], [-1.553, -0.897, -2.781], [-3.106, 1.793, -2.781], [-4.659, 4.483, -2.781], [-4.659, -2.69, -2.193], [-6.212, 0.0, -2.193], [-3.106, 0.0, -2.193], [-4.659, 2.69, -2.193], [0.0, 0.0, -2.193], [-1.553, 2.69, -2.193], [-3.106, 5.38, -2.193], [-4.659, -2.69, -0.294], [-6.212, 0.0, -0.294], [-3.106, 0.0, -0.294], [-4.659, 2.69, -0.294], [0.0, 0.0, -0.294], [-1.553, 2.69, -0.294], [-3.106, 5.38, -0.294], [-6.212, -3.586, 0.294], [-1.553, 4.483, 0.294], [-4.659, -0.897, 0.294], [-6.212, 1.793, 0.294], [-1.553, -0.897, 0.294], [-3.106, 1.793, 0.294], [-4.659, 4.483, 0.294], [-6.212, -3.586, 2.193], [-1.553, 4.483, 2.193], [-4.659, -0.897, 2.193], [-6.212, 1.793, 2.193], [-1.553, -0.897, 2.193], [-3.106, 1.793, 2.193], [-4.659, 4.483, 2.193], [-4.659, -2.69, 2.781], [-6.212, 0.0, 2.781], [-3.106, 0.0, 2.781], [-4.659, 2.69, 2.781], [0.0, 0.0, 2.781], [-1.553, 2.69, 2.781], [-3.106, 5.38, 2.781], [-4.657, -2.69, 4.688], [-6.212, 0.0, 4.688], [-3.107, -0.002, 4.691], [-4.66, 2.691, 4.688], [0.003, 0.001, 4.69], [-1.555, 2.692, 4.69], [-3.107, 5.378, 4.688], [-6.212, -3.583, 5.259], [-1.554, 4.488, 5.266], [-4.663, -0.899, 5.264], [-6.208, 1.792, 5.266], [-1.55, -0.899, 5.259], [-3.109, 1.793, 5.259], [-4.659, 4.483, 5.268], [-6.215, -3.577, 7.171], [-3.112, 1.788, 7.171], [-1.542, -0.897, 7.17], [-4.666, -0.901, 7.181], [-6.203, 1.791, 7.183], [-1.555, 4.493, 7.183], [-4.658, 4.483, 7.188], [-3.102, -0.012, 7.718], [-6.201, -5.369, 7.726], [-1.565, 2.696, 7.723], [-4.661, -2.693, 7.75], [-3.108, 5.386, 7.755], [-4.654, 2.69, 7.754], [-6.213, 0.001, 7.761], [-3.089, -0.04, 9.624], [-6.182, -5.34, 9.634], [-1.598, 2.698, 9.633], [-4.67, -2.704, 9.68], [-3.116, 5.402, 9.688], [-4.641, 2.686, 9.689], [-6.215, -0.003, 9.697], [-3.107, 1.731, 10.22], [-1.5, -0.861, 10.233], [-6.262, -3.551, 10.23], [-4.649, -0.902, 10.259], [-1.568, 4.482, 10.273], [-6.213, 1.8, 10.273], [-4.66, 4.484, 10.293], [-1.578, 0.809, 12.709], [-3.947, 0.459, 12.764], [-1.624, 7.022, 12.769], [-0.698, 3.034, 12.774], [-4.587, -1.813, 12.883], [-5.547, 2.216, 12.911], [-2.318, 4.749, 12.913], [-4.661, 4.413, 12.99], [-3.134, 2.573, 15.123], [-2.294, -1.413, 15.13], [-5.467, -4.074, 15.128], [-6.223, -0.074, 15.192], [-5.447, 2.168, 17.569], [-2.344, 4.855, 17.568], [-4.67, -1.87, 17.564], [-1.566, 0.822, 17.607], [-3.894, 0.371, 17.316], [-0.792, 3.063, 17.317], [-4.672, 4.408, 17.314], [-1.565, 7.101, 17.315], [-6.226, -0.066, 19.758], [-3.116, 2.623, 19.761], [-5.444, -4.108, 19.756], [-2.334, -1.413, 19.755]]}, "structure_relaxed_in_r2scan": {"lattice_angstrom": [[-1.553, 8.069, 0.0], [-6.212, -5.38, 0.0], [1.518, -1.817, 36.662]], "species": ["Ga", "Ga", "Ga", "Ga", "Ga", "Ga", "Ga", "Ga", "La", "La", "La", "La", "N", "N", "N", "N", "N", "N", "N", "Al", "Al", "Al", "Al", "Al", "Al", "Al", "N", "N", "N", "N", "N", "N", "N", "Al", "Al", "Al", "Al", "Al", "Al", "Al", "N", "N", "N", "N", "N", "N", "N", "Al", "Al", "Al", "Al", "Al", "Al", "Al", "N", "N", "N", "N", "N", "N", "N", "Al", "Al", "Al", "Al", "Al", "Al", "Al", "N", "N", "N", "N", "N", "N", "N", "Al", "Al", "Al", "Al", "Al", "Al", "Al", "N", "N", "N", "N", "N", "N", "N", "Al", "Al", "Al", "Al", "Al", "Al", "Al", "N", "N", "N", "N", "N", "N", "N", "Al", "Al", "Al", "Al", "Al", "Al", "Al", "N", "N", "N", "N", "N", "N", "N", "Al", "Al", "Al", "Al", "Al", "Al", "Al", "N", "N", "N", "N", "N", "N", "N", "Al", "Al", "Al", "Al", "Al", "Al", "Al", "Ga", "Ga", "Ga", "Ga", "Ga", "Ga", "Ga", "Ga", "La", "La", "La", "La", "Ga", "Ga", "Ga", "Ga", "Ga", "Ga", "Ga", "Ga", "La", "La", "La", "La"], "cartesian_positions_angstrom": [[-4.613, -1.842, -14.831], [-5.407, 2.222, -14.821], [-2.309, 4.891, -14.817], [-1.524, 0.864, -14.834], [-6.174, -0.038, -14.647], [-5.42, -4.085, -14.475], [-3.056, 2.656, -14.491], [-2.305, -1.357, -14.475], [-3.976, 0.525, -12.391], [-4.627, 4.44, -12.389], [-6.787, -2.213, -12.378], [-1.556, 6.954, -12.372], [-6.212, -0.001, -10.425], [-4.652, -2.725, -10.318], [-3.141, 5.391, -10.317], [-4.631, 2.719, -10.315], [-1.56, 8.023, -10.223], [-1.508, 2.701, -10.22], [-3.144, 0.031, -10.209], [-1.576, 4.524, -9.689], [-6.158, 1.79, -9.684], [-4.69, -0.938, -9.682], [-1.61, -0.897, -9.652], [-3.08, 1.845, -9.649], [-6.181, -3.638, -9.646], [-4.661, 4.49, -9.566], [-1.552, 4.502, -7.776], [-6.195, 1.782, -7.774], [-4.678, -0.906, -7.772], [-1.565, -0.901, -7.748], [-3.104, 1.808, -7.746], [-6.201, -3.596, -7.745], [-4.659, 4.484, -7.708], [-3.118, 0.004, -7.189], [-1.544, 2.698, -7.188], [-7.762, 2.677, -7.187], [-6.213, -0.0, -7.171], [-3.097, 5.387, -7.155], [-4.656, 2.68, -7.153], [-4.67, -2.686, -7.152], [-4.659, -2.686, -5.259], [-6.212, 0.0, -5.271], [-3.11, 0.0, -5.278], [-4.662, 2.688, -5.26], [0.002, -0.004, -5.277], [-1.55, 2.693, -5.278], [-3.103, 5.378, -5.261], [-6.214, -3.589, -4.685], [-1.551, 4.481, -4.679], [-4.658, -0.893, -4.679], [-6.215, 1.792, -4.678], [-1.555, -0.894, -4.686], [-3.103, 1.793, -4.686], [-4.659, 4.483, -4.678], [-6.212, -3.586, -2.781], [-1.553, 4.483, -2.781], [-4.659, -0.897, -2.781], [-6.212, 1.793, -2.781], [-1.553, -0.897, -2.781], [-3.106, 1.793, -2.781], [-4.659, 4.483, -2.781], [-4.659, -2.69, -2.193], [-6.212, 0.0, -2.193], [-3.106, 0.0, -2.193], [-4.659, 2.69, -2.193], [0.0, 0.0, -2.193], [-1.553, 2.69, -2.193], [-3.106, 5.38, -2.193], [-4.659, -2.69, -0.294], [-6.212, 0.0, -0.294], [-3.106, 0.0, -0.294], [-4.659, 2.69, -0.294], [0.0, 0.0, -0.294], [-1.553, 2.69, -0.294], [-3.106, 5.38, -0.294], [-6.212, -3.586, 0.294], [-1.553, 4.483, 0.294], [-4.659, -0.897, 0.294], [-6.212, 1.793, 0.294], [-1.553, -0.897, 0.294], [-3.106, 1.793, 0.294], [-4.659, 4.483, 0.294], [-6.212, -3.586, 2.193], [-1.553, 4.483, 2.193], [-4.659, -0.897, 2.193], [-6.212, 1.793, 2.193], [-1.553, -0.897, 2.193], [-3.106, 1.793, 2.193], [-4.659, 4.483, 2.193], [-4.659, -2.69, 2.781], [-6.212, 0.0, 2.781], [-3.106, 0.0, 2.781], [-4.659, 2.69, 2.781], [0.0, 0.0, 2.781], [-1.553, 2.69, 2.781], [-3.106, 5.38, 2.781], [-4.658, -2.69, 4.682], [-6.212, -0.001, 4.682], [-3.107, -0.003, 4.683], [-4.66, 2.69, 4.682], [0.002, -0.001, 4.683], [-1.555, 2.691, 4.683], [-3.107, 5.378, 4.682], [-6.212, -3.584, 5.266], [-1.554, 4.486, 5.273], [-4.662, -0.899, 5.272], [-6.209, 1.79, 5.273], [-1.551, -0.899, 5.266], [-3.109, 1.792, 5.266], [-4.659, 4.482, 5.275], [-6.218, -3.579, 7.164], [-3.112, 1.784, 7.164], [-1.544, -0.898, 7.164], [-4.665, -0.902, 7.176], [-6.206, 1.789, 7.177], [-1.556, 4.488, 7.177], [-4.659, 4.481, 7.181], [-3.102, -0.014, 7.742], [-6.204, -5.37, 7.744], [-1.567, 2.692, 7.744], [-4.665, -2.695, 7.767], [-3.108, 5.386, 7.77], [-4.654, 2.685, 7.769], [-6.213, -0.002, 7.78], [-3.089, -0.044, 9.638], [-6.182, -5.342, 9.64], [-1.602, 2.696, 9.641], [-4.677, -2.704, 9.675], [-3.112, 5.404, 9.681], [-4.64, 2.676, 9.68], [-6.215, -0.005, 9.697], [-3.107, 1.73, 10.26], [-1.5, -0.864, 10.267], [-6.264, -3.555, 10.264], [-4.654, -0.903, 10.291], [-1.566, 4.482, 10.295], [-6.214, 1.796, 10.29], [-4.662, 4.48, 10.294], [-1.565, 0.843, 12.717], [-3.931, 0.46, 12.743], [-1.6, 7.056, 12.732], [-0.703, 3.067, 12.728], [-4.595, -1.794, 12.854], [-5.516, 2.22, 12.873], [-2.304, 4.798, 12.878], [-4.652, 4.426, 12.896], [-3.116, 2.606, 15.021], [-2.307, -1.393, 15.016], [-5.451, -4.07, 15.034], [-6.214, -0.06, 15.113], [-5.438, 2.19, 17.259], [-2.34, 4.871, 17.264], [-4.653, -1.853, 17.282], [-1.555, 0.838, 17.283], [-3.884, 0.39, 17.462], [-0.781, 3.074, 17.422], [-4.662, 4.418, 17.458], [-1.558, 7.11, 17.461], [-6.218, -0.067, 19.671], [-3.105, 2.616, 19.688], [-5.45, -4.096, 19.677], [-2.334, -1.412, 19.677]]}}, {"contact_face": "(10-10)", "contact_strains_percent": [3.8, -6.1], "area_angstrom2": 75.2, "formula": "Al81Ga28La16N81", "electron_barrier_eV": 2.49, "hole_barrier_eV": 3.12, "interface_energy_J_per_m2": 1.86, "rough_electron_barrier_at_the_opposite_face_eV": 3.69, "k_mesh": [4, 4, 1], "largest_force_eV_per_angstrom": 0.106, "relaxation_settled": true, "thickest_mixed_layer_angstrom": 0.0, "contact_atoms": 44, "contact_atoms_over_3.6_angstrom_from_the_semiconductors": 33, "structure_from_the_learned_potential": {"lattice_angstrom": [[9.318, 0.0, 0.0], [-4.659, 8.069, 0.0], [-2.212, 0.541, 37.476]], "species": ["Ga", "Ga", "Ga", "Ga", "Ga", "Ga", "Ga", "Ga", "La", "La", "La", "La", "N", "N", "N", "N", "N", "N", "N", "N", "N", "Al", "Al", "Al", "Al", "Al", "Al", "Al", "Al", "Al", "N", "N", "N", "N", "N", "N", "N", "N", "N", "Al", "Al", "Al", "Al", "Al", "Al", "Al", "Al", "Al", "N", "N", "N", "N", "N", "N", "N", "N", "N", "Al", "Al", "Al", "Al", "Al", "Al", "Al", "Al", "Al", "N", "N", "N", "N", "N", "N", "N", "N", "N", "Al", "Al", "Al", "Al", "Al", "Al", "Al", "Al", "Al", "N", "N", "N", "N", "N", "N", "N", "N", "N", "Al", "Al", "Al", "Al", "Al", "Al", "Al", "Al", "Al", "N", "N", "N", "N", "N", "N", "N", "N", "N", "Al", "Al", "Al", "Al", "Al", "Al", "Al", "Al", "Al", "N", "N", "N", "N", "N", "N", "N", "N", "N", "Al", "Al", "Al", "Al", "Al", "Al", "Al", "Al", "Al", "N", "N", "N", "N", "N", "N", "N", "N", "N", "Al", "Al", "Al", "Al", "Al", "Al", "Al", "Al", "Al", "N", "N", "N", "N", "N", "N", "N", "N", "N", "Al", "Al", "Al", "Al", "Al", "Al", "Al", "Al", "Al", "Ga", "Ga", "Ga", "Ga", "La", "La", "La", "La", "Ga", "Ga", "Ga", "Ga", "Ga", "Ga", "Ga", "Ga", "La", "La", "La", "La", "Ga", "Ga", "Ga", "Ga", "Ga", "Ga", "Ga", "Ga", "La", "La", "La", "La"], "cartesian_positions_angstrom": [[-0.134, 5.359, -15.177], [3.375, 7.392, -15.066], [5.644, 3.336, -15.027], [2.17, 1.429, -14.956], [-1.789, 4.168, -13.852], [1.729, 6.146, -13.841], [0.635, 0.038, -13.751], [4.151, 1.978, -13.663], [0.867, 3.479, -12.343], [-1.15, 6.979, -12.314], [4.578, 5.343, -12.25], [7.092, 1.129, -12.224], [0.009, 5.381, -10.394], [6.168, 5.399, -10.35], [7.768, 2.629, -10.346], [4.601, 8.051, -10.303], [6.215, 0.04, -10.258], [3.158, 5.35, -10.25], [-1.533, 8.028, -10.252], [1.533, 2.717, -10.246], [4.686, 2.718, -10.199], [-1.571, 4.463, -9.803], [3.131, 1.799, -9.751], [-3.154, 7.193, -9.7], [-0.005, 1.747, -9.675], [3.099, 7.154, -9.669], [1.576, 4.527, -9.627], [0.05, 7.165, -9.615], [6.175, 1.834, -9.566], [4.678, 4.436, -9.537], [-1.555, 4.48, -7.837], [3.107, 1.791, -7.79], [-3.116, 7.169, -7.786], [-0.005, 1.787, -7.773], [3.097, 7.165, -7.76], [1.55, 4.493, -7.75], [0.009, 7.162, -7.744], [6.217, 1.794, -7.706], [4.666, 4.487, -7.687], [3.096, 0.005, -7.201], [1.557, 2.679, -7.198], [4.654, 8.064, -7.181], [-1.541, 2.703, -7.177], [-3.083, 5.386, -7.175], [-0.017, 5.366, -7.175], [1.56, 8.062, -7.15], [4.642, 2.676, -7.152], [3.101, 5.388, -7.146], [-0.0, -0.002, -5.277], [-1.549, 2.696, -5.276], [-3.095, 5.38, -5.274], [3.104, -0.002, -5.288], [1.553, 2.687, -5.286], [-0.006, 5.374, -5.276], [6.212, -0.004, -5.26], [4.654, 2.684, -5.26], [3.102, 5.38, -5.258], [3.107, 7.173, -4.674], [6.213, 1.794, -4.682], [4.662, 4.482, -4.684], [-3.104, 7.174, -4.685], [0.002, 1.793, -4.687], [-1.553, 4.482, -4.674], [-0.006, 7.171, -4.685], [3.101, 1.788, -4.682], [1.549, 4.477, -4.683], [3.106, 7.173, -2.781], [6.212, 1.793, -2.781], [4.659, 4.483, -2.781], [-3.106, 7.173, -2.781], [0.0, 1.793, -2.781], [-1.553, 4.483, -2.781], [0.0, 7.173, -2.781], [3.106, 1.793, -2.781], [1.553, 4.483, -2.781], [0.0, 0.0, -2.193], [-1.553, 2.69, -2.193], [-3.106, 5.38, -2.193], [3.106, 0.0, -2.193], [1.553, 2.69, -2.193], [0.0, 5.38, -2.193], [6.212, 0.0, -2.193], [4.659, 2.69, -2.193], [3.106, 5.38, -2.193], [0.0, 0.0, -0.294], [-1.553, 2.69, -0.294], [-3.106, 5.38, -0.294], [3.106, 0.0, -0.294], [1.553, 2.69, -0.294], [0.0, 5.38, -0.294], [6.212, 0.0, -0.294], [4.659, 2.69, -0.294], [3.106, 5.38, -0.294], [3.106, 7.173, 0.294], [6.212, 1.793, 0.294], [4.659, 4.483, 0.294], [-3.106, 7.173, 0.294], [0.0, 1.793, 0.294], [-1.553, 4.483, 0.294], [0.0, 7.173, 0.294], [3.106, 1.793, 0.294], [1.553, 4.483, 0.294], [3.106, 7.173, 2.193], [6.212, 1.793, 2.193], [4.659, 4.483, 2.193], [-3.106, 7.173, 2.193], [0.0, 1.793, 2.193], [-1.553, 4.483, 2.193], [0.0, 7.173, 2.193], [3.106, 1.793, 2.193], [1.553, 4.483, 2.193], [0.0, 0.0, 2.781], [-1.553, 2.69, 2.781], [-3.106, 5.38, 2.781], [3.106, 0.0, 2.781], [1.553, 2.69, 2.781], [0.0, 5.38, 2.781], [6.212, 0.0, 2.781], [4.659, 2.69, 2.781], [3.106, 5.38, 2.781], [0.004, 0.001, 4.687], [-1.55, 2.693, 4.687], [-3.101, 5.383, 4.696], [3.105, 0.0, 4.686], [1.553, 2.69, 4.702], [-0.001, 5.379, 4.686], [6.206, -0.003, 4.697], [4.657, 2.69, 4.684], [3.105, 5.378, 4.684], [3.112, 7.172, 5.251], [6.213, 1.8, 5.252], [4.66, 4.484, 5.254], [-3.102, 7.179, 5.272], [-0.005, 1.791, 5.268], [-1.546, 4.484, 5.272], [-0.014, 7.166, 5.268], [3.11, 1.788, 5.265], [1.55, 4.49, 5.265], [3.115, 7.173, 7.157], [6.215, 1.802, 7.158], [4.661, 4.486, 7.161], [1.552, 4.498, 7.183], [3.118, 1.787, 7.182], [-0.012, 1.788, 7.188], [-0.027, 7.159, 7.188], [-3.098, 7.186, 7.193], [-1.538, 4.484, 7.193], [1.542, 8.064, 7.673], [1.556, 2.692, 7.711], [-3.103, 5.382, 7.734], [3.117, 5.387, 7.73], [4.669, 2.699, 7.731], [4.659, 8.061, 7.755], [7.756, 2.696, 7.756], [3.105, 0.008, 7.796], [0.005, 5.377, 7.797], [1.516, 8.051, 9.542], [1.551, 2.69, 9.594], [6.212, 5.381, 9.621], [3.131, 5.399, 9.651], [4.685, 2.705, 9.651], [4.645, 8.05, 9.698], [7.74, 2.689, 9.7], [3.098, 0.032, 9.777], [0.021, 5.359, 9.778], [0.004, 1.796, 10.205], [6.195, 1.731, 10.201], [3.042, 7.195, 10.203], [1.623, 4.447, 10.254], [3.108, 1.874, 10.259], [4.673, 4.494, 10.264], [-3.12, 7.15, 10.326], [-1.581, 4.484, 10.33], [0.017, 7.184, 10.34], [1.49, 8.032, 12.341], [-2.626, 5.658, 12.433], [2.857, 3.44, 12.458], [0.493, 2.079, 12.621], [0.464, 5.132, 13.476], [3.122, 0.528, 13.477], [6.485, 2.839, 13.621], [4.151, 6.893, 13.621], [3.461, 3.784, 14.833], [1.26, 7.894, 14.868], [-2.336, 5.811, 14.906], [0.088, 1.831, 14.96], [-0.544, 6.872, 16.135], [1.792, 2.838, 16.277], [7.617, 0.824, 16.206], [5.206, 4.819, 16.144], [4.685, 1.823, 17.384], [2.358, 5.856, 17.382], [-1.128, 3.844, 17.375], [-3.456, 7.881, 17.385], [-0.552, 6.88, 18.608], [1.754, 2.837, 18.711], [7.599, 0.831, 18.663], [5.225, 4.833, 18.614], [1.214, 7.828, 19.938], [3.54, 3.79, 19.981], [0.046, 1.768, 20.012], [-2.283, 5.794, 19.859], [6.446, 2.799, 21.182], [4.126, 6.845, 21.166], [0.629, 4.819, 21.19], [2.953, 0.785, 21.185]]}, "structure_relaxed_in_r2scan": {"lattice_angstrom": [[9.318, 0.0, 0.0], [-4.659, 8.069, 0.0], [-2.281, 0.558, 37.559]], "species": ["Ga", "Ga", "Ga", "Ga", "Ga", "Ga", "Ga", "Ga", "La", "La", "La", "La", "N", "N", "N", "N", "N", "N", "N", "N", "N", "Al", "Al", "Al", "Al", "Al", "Al", "Al", "Al", "Al", "N", "N", "N", "N", "N", "N", "N", "N", "N", "Al", "Al", "Al", "Al", "Al", "Al", "Al", "Al", "Al", "N", "N", "N", "N", "N", "N", "N", "N", "N", "Al", "Al", "Al", "Al", "Al", "Al", "Al", "Al", "Al", "N", "N", "N", "N", "N", "N", "N", "N", "N", "Al", "Al", "Al", "Al", "Al", "Al", "Al", "Al", "Al", "N", "N", "N", "N", "N", "N", "N", "N", "N", "Al", "Al", "Al", "Al", "Al", "Al", "Al", "Al", "Al", "N", "N", "N", "N", "N", "N", "N", "N", "N", "Al", "Al", "Al", "Al", "Al", "Al", "Al", "Al", "Al", "N", "N", "N", "N", "N", "N", "N", "N", "N", "Al", "Al", "Al", "Al", "Al", "Al", "Al", "Al", "Al", "N", "N", "N", "N", "N", "N", "N", "N", "N", "Al", "Al", "Al", "Al", "Al", "Al", "Al", "Al", "Al", "N", "N", "N", "N", "N", "N", "N", "N", "N", "Al", "Al", "Al", "Al", "Al", "Al", "Al", "Al", "Al", "Ga", "Ga", "Ga", "Ga", "La", "La", "La", "La", "Ga", "Ga", "Ga", "Ga", "Ga", "Ga", "Ga", "Ga", "La", "La", "La", "La", "Ga", "Ga", "Ga", "Ga", "Ga", "Ga", "Ga", "Ga", "La", "La", "La", "La"], "cartesian_positions_angstrom": [[-0.042, 5.253, -15.194], [3.448, 7.312, -15.109], [5.72, 3.271, -15.064], [2.227, 1.36, -15.044], [-1.813, 4.255, -13.853], [1.72, 6.228, -13.846], [0.636, 0.095, -13.78], [4.138, 2.02, -13.704], [0.868, 3.516, -12.32], [-1.13, 7.015, -12.31], [4.599, 5.363, -12.24], [7.137, 1.108, -12.205], [0.017, 5.386, -10.372], [6.17, 5.407, -10.325], [7.774, 2.634, -10.332], [4.601, 8.056, -10.283], [6.213, 0.042, -10.249], [3.158, 5.348, -10.24], [-1.532, 8.032, -10.238], [1.532, 2.723, -10.236], [4.691, 2.728, -10.191], [-1.57, 4.468, -9.801], [3.134, 1.806, -9.757], [-3.154, 7.197, -9.691], [-0.003, 1.752, -9.663], [3.101, 7.154, -9.662], [1.584, 4.533, -9.613], [0.054, 7.17, -9.607], [6.175, 1.839, -9.567], [4.677, 4.441, -9.528], [-1.559, 4.482, -7.826], [3.104, 1.794, -7.788], [-3.113, 7.176, -7.769], [-0.002, 1.788, -7.755], [3.093, 7.167, -7.744], [1.552, 4.494, -7.734], [0.007, 7.164, -7.732], [6.22, 1.795, -7.698], [4.666, 4.489, -7.673], [3.097, 0.01, -7.197], [1.558, 2.68, -7.192], [4.653, 8.064, -7.178], [-1.54, 2.705, -7.176], [-3.085, 5.391, -7.172], [-0.018, 5.367, -7.175], [1.559, 8.065, -7.148], [4.643, 2.677, -7.156], [3.103, 5.39, -7.141], [-0.003, 0.0, -5.268], [-1.55, 2.698, -5.269], [-3.095, 5.382, -5.266], [3.104, -0.0, -5.278], [1.553, 2.69, -5.276], [-0.008, 5.376, -5.271], [6.212, -0.002, -5.253], [4.654, 2.687, -5.255], [3.102, 5.381, -5.248], [3.107, 7.174, -4.678], [6.213, 1.796, -4.686], [4.662, 4.484, -4.688], [-3.105, 7.176, -4.688], [0.002, 1.795, -4.69], [-1.552, 4.483, -4.676], [-0.005, 7.172, -4.688], [3.102, 1.791, -4.686], [1.548, 4.48, -4.685], [3.106, 7.173, -2.781], [6.212, 1.793, -2.781], [4.659, 4.483, -2.781], [-3.106, 7.173, -2.781], [0.0, 1.793, -2.781], [-1.553, 4.483, -2.781], [0.0, 7.173, -2.781], [3.106, 1.793, -2.781], [1.553, 4.483, -2.781], [0.0, 0.0, -2.193], [-1.553, 2.69, -2.193], [-3.106, 5.38, -2.193], [3.106, 0.0, -2.193], [1.553, 2.69, -2.193], [0.0, 5.38, -2.193], [6.212, 0.0, -2.193], [4.659, 2.69, -2.193], [3.106, 5.38, -2.193], [0.0, 0.0, -0.294], [-1.553, 2.69, -0.294], [-3.106, 5.38, -0.294], [3.106, 0.0, -0.294], [1.553, 2.69, -0.294], [0.0, 5.38, -0.294], [6.212, 0.0, -0.294], [4.659, 2.69, -0.294], [3.106, 5.38, -0.294], [3.106, 7.173, 0.294], [6.212, 1.793, 0.294], [4.659, 4.483, 0.294], [-3.106, 7.173, 0.294], [0.0, 1.793, 0.294], [-1.553, 4.483, 0.294], [0.0, 7.173, 0.294], [3.106, 1.793, 0.294], [1.553, 4.483, 0.294], [3.106, 7.173, 2.193], [6.212, 1.793, 2.193], [4.659, 4.483, 2.193], [-3.106, 7.173, 2.193], [0.0, 1.793, 2.193], [-1.553, 4.483, 2.193], [0.0, 7.173, 2.193], [3.106, 1.793, 2.193], [1.553, 4.483, 2.193], [0.0, 0.0, 2.781], [-1.553, 2.69, 2.781], [-3.106, 5.38, 2.781], [3.106, 0.0, 2.781], [1.553, 2.69, 2.781], [0.0, 5.38, 2.781], [6.212, 0.0, 2.781], [4.659, 2.69, 2.781], [3.106, 5.38, 2.781], [0.006, 0.001, 4.683], [-1.549, 2.693, 4.683], [-3.098, 5.383, 4.692], [3.108, 0.002, 4.682], [1.556, 2.69, 4.696], [0.004, 5.379, 4.682], [6.208, -0.003, 4.693], [4.663, 2.692, 4.68], [3.11, 5.38, 4.68], [3.114, 7.172, 5.258], [6.216, 1.798, 5.258], [4.663, 4.485, 5.259], [-3.1, 7.18, 5.273], [-0.002, 1.791, 5.27], [-1.542, 4.483, 5.273], [-0.011, 7.166, 5.271], [3.116, 1.79, 5.267], [1.556, 4.49, 5.267], [3.115, 7.171, 7.155], [6.218, 1.8, 7.155], [4.67, 4.486, 7.157], [1.561, 4.499, 7.174], [3.125, 1.789, 7.174], [-0.004, 1.787, 7.18], [-0.022, 7.157, 7.181], [-3.097, 7.191, 7.183], [-1.532, 4.478, 7.183], [1.545, 8.063, 7.694], [1.563, 2.694, 7.72], [-3.093, 5.386, 7.735], [3.126, 5.385, 7.75], [4.676, 2.7, 7.751], [4.658, 8.062, 7.771], [7.761, 2.689, 7.771], [3.11, 0.01, 7.803], [0.011, 5.373, 7.802], [1.522, 8.049, 9.556], [1.557, 2.691, 9.586], [6.225, 5.385, 9.612], [3.144, 5.4, 9.662], [4.699, 2.708, 9.663], [4.639, 8.053, 9.702], [7.745, 2.674, 9.702], [3.103, 0.037, 9.763], [0.032, 5.354, 9.763], [0.02, 1.8, 10.229], [6.198, 1.723, 10.24], [3.039, 7.19, 10.24], [1.634, 4.442, 10.27], [3.112, 1.881, 10.27], [4.694, 4.5, 10.29], [-3.114, 7.156, 10.308], [-1.57, 4.478, 10.307], [0.009, 7.175, 10.332], [1.442, 8.007, 12.35], [-2.662, 5.622, 12.429], [2.843, 3.429, 12.454], [0.449, 2.061, 12.652], [0.446, 5.08, 13.565], [3.06, 0.523, 13.55], [6.414, 2.813, 13.696], [4.101, 6.853, 13.679], [3.429, 3.76, 14.843], [1.218, 7.855, 14.89], [-2.34, 5.753, 14.935], [0.055, 1.777, 14.978], [-0.605, 6.898, 16.18], [1.736, 2.857, 16.297], [7.555, 0.841, 16.244], [5.154, 4.826, 16.193], [4.654, 1.809, 17.443], [2.331, 5.839, 17.424], [-1.172, 3.824, 17.434], [-3.506, 7.861, 17.455], [-0.551, 6.811, 18.637], [1.762, 2.768, 18.736], [7.59, 0.751, 18.696], [5.238, 4.773, 18.658], [1.127, 7.903, 19.979], [3.467, 3.862, 20.022], [-0.037, 1.842, 20.027], [-2.36, 5.878, 19.92], [6.401, 2.799, 21.243], [4.089, 6.845, 21.231], [0.594, 4.813, 21.243], [2.925, 0.781, 21.253]]}}], "notes_on_the_results": {"notes": ["the search could add or remove atoms at the chemical potentials given, as if from a reservoir, and the interface energy includes what that gained; had the two crystals been their only source, with pure elements left over, the same cells would give 1.85 J/m², or less if those elements reacted in turn"]}, "run_times": ["structure search with the learned potential PET-MAD, 2 runs (162 to 206 atoms): 901 to 1,115 s each on 16 vCPUs (AMD EPYC).", "r²SCAN relaxation in our DFT code, 2 runs (162 to 206 atoms): 131 to 250 s each on 16 vCPUs (AMD EPYC, Intel Xeon).", "r²SCAN single point in our DFT code (162 atoms): 367 s on 16 vCPUs (AMD EPYC).", "r²SCAN single point in our DFT code (206 atoms): 199 s on 16 vCPUs (AMD EPYC)."]}